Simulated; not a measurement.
{"formula": "CoIr", "space_group": "Pmmn", "property": "electric field gradients and quadrupole couplings", "method": {"name": "r²SCAN", "program": "dft", "known_error": "These runs use the DFT code's usual PAW data, as the ground state did."}, "notes": ["The gradients are for atoms at rest. Vzz is the tensor's principal value of largest size. A coupling is the size of eQVzz/h, for the isotope's tabulated quadrupole moment Q (Stone, IAEA, INDC(NDS)-0833, 2021).", "Spin–orbit coupling is left out, which can move the gradients at and beside Ir. In our tests it moved some heavy elements' by next to nothing, and Bi's in Bi₂Se₃ by over half.", "The gradients are those of the magnetic state, whose order, uneven filling of the orbitals or slight distortion can give a site a gradient or an asymmetry that the structure's symmetry forbids. Where it makes a site's atoms differ, the largest is given. An NQR line leaves out the hyperfine field of that order, which would split it.", "The remaining notes are on the crystal's structure and ground state.", "r²SCAN puts the magnetic metals Cr, Fe and Co too low in energy beside many of their compounds, so one that has been made can seem unstable, most of all where that element is among its competing phases.", "r²SCAN can give a metal moments that are too large, or that the real one lacks, and can choose the wrong order."], "caution": "Some of these results are doubtful; see the notes after them.", "structure": {"origin_choice": 2, "cell": {"a": 2.668, "b": 4.251, "c": 4.517}, "sites": [["Co", "2a", 0.25, 0.25, 0.0776], ["Ir", "2b", 0.25, 0.75, 0.4166]], "relaxed_in": "r²SCAN", "starting_structure": "a calculated one from the Alexandria database"}, "values": {"sites": {"Co": {"Vzz_1e21_V_per_m2": -0.91, "asymmetry": 0.0, "isotope": "59Co", "quadrupole_coupling_size_MHz": 9.27, "highest_NQR_line_MHz": 1.99}, "Ir": {"Vzz_1e21_V_per_m2": -1.23, "asymmetry": 0.67, "Vzz_axis": "along a (towards a neighbouring Ir)", "isotope": "191Ir", "quadrupole_coupling_size_MHz": 24.3, "highest_NQR_line_MHz": 13.0}}}, "ground_state": {"method": "r²SCAN", "program": "dft", "energy_above_hull_meV_per_atom": 29, "magnetic_order": "ferromagnetic"}, "notes_on_the_results": {"notes": ["By Löwdin's projections in the DFT code, Ir's d orbitals hold 7.96 electrons, and dxy + dx²−y² − (dxz + dyz)/2 − dz² is +0.08, with z along the axis of Vzz. These counts move charge from anions to cations, so they compare only between sites with like neighbours, and to about 0.03 electron. A positive imbalance makes Vzz more positive, but uneven p orbitals, which aren't counted, often outweigh it.", "The gradient at Ir is less sure than the known error says.", "At Co, a coarser mesh of k-points may change the gradient by up to a quarter, or by 0.04 × 10²¹ V/m² where it is small.", "The remaining notes are on the crystal's structure and ground state.", "Another structure of this formula, one from the Materials Project in space group P-6m2, lies 18 meV per atom below the crystal."]}, "run_times": {"this_property": ["r²SCAN single point with electric field gradients (4 atoms, 19,152 k-points, spin-polarised): 2.9 min on 16 vCPUs (Intel Xeon).", "r²SCAN single point with electric field gradients on a coarser k-mesh as a check (4 atoms, 7,436 k-points, spin-polarised): 31 s on 16 vCPUs (Intel Xeon).", "r²SCAN single point (4 atoms, 3,960 k-points, spin-polarised): 42 s on 16 vCPUs (AMD EPYC).", "Together these used 66 vCPU-minutes."]}}